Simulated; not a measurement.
{"formula": "Zn2Ti3O8", "space_group": "P4_332", "property": "point defect", "of": {"defect": "Al on Zn's site"}, "method": {"name": "r²SCAN supercell at one k-point, searched from several starting structures in PBEsol, relaxed in VASP, given its energies by single points in our DFT code, corrected for its size, and set against HSE06's band edges", "program": "VASP 6.6.1 for the supercells' structures, with our DFT code for their energies, our DFT code for the band edges and the permittivity, and pydefect 0.10.1 for the correction", "known_error": "Twenty donors' levels were 0.15 eV from measured ones on average, but the seven deeper than 0.1 eV were 0.4 off and the worst 1.4; formation energies were 0.5 eV off for Schottky and Frenkel pairs, nearly all in halides, and a like calculation of neutral oxygen vacancies was 0.8 eV off. All those tests but the oxygen vacancies' had VASP's energies for the supercells, and not our DFT code's. The cells weren't relaxed again in our DFT code, which would usually change the energies only slightly. A capture's relaxation and emission peak are more sensitive to that."}, "notes": ["Charges from +1 to −1 were calculated, in a supercell of 104 atoms whose images lie 11.8 Å apart. There, at one mean-value k-point, away from Γ, VASP relaxed ten defect structures with PBEsol, and then, with r²SCAN, the best at each charge that the defect held. A relaxation stops, often at its first step in the second functional, once it is predicted to gain under 4 meV more in the first or 8 meV in the second, and that gain is counted. One that runs out of steps may have up to 50 meV left. The size correction (after Kumagai and Oba) uses a static permittivity of 23.", "Only the nearest neighbours are listed, so longer bonds may be left out. In such a compound of Ti, HSE06's gap may be too wide as well as too narrow, and the levels' depths err with it. The edges' error also passes into the formation energies of charged states, and of those with a shallow or localised carrier.", "The remaining notes are on the crystal's structure and ground state.", "In a wide-gap oxide of Ti, V, Nb, Ta, Mo or W, the gap in r²SCAN is typically 0 to 15% below the measured edge of absorption, by our tests."], "caution": "Some of these results are doubtful; see the notes after them.", "values": {"host_band_gap_eV": 4.42, "stable_charges": [1, 0], "further_charges_may_be_stable": true, "transition_levels": [{"charges": "+1/0", "above_valence_band_eV": 4.03, "below_conduction_band_eV": 0.38, "kind": "electron localised at the defect"}], "formation_energy_with_fermi_level_at_valence_band_top_eV": {"+1": -3.12, "0": 0.91}, "formation_energy_with_fermi_level_in_mid_gap_eV": -0.92, "growth_for_these_energies": {"favours_the_defect": "most", "chemical_potentials_from_elements_at_0_K_eV": {"Al": -3.39, "Zn": 0.0}, "in_equilibrium_with": ["elemental Zn", "solid TiO₂ from the Materials Project", "solid ZnAl₂O₄ from the Materials Project"]}, "unpaired_electrons": {"+1": 0, "0": 1}, "capture_of_a_carrier": {"charge_before": 0, "captures": "hole", "zero_phonon_line_eV": 4.03, "relaxation_energy_eV": 0.78, "mean_phonon_energy_meV": 77, "huang_rhys_factor": 10.1, "classical_barrier_to_nonradiative_capture_eV": 3.41, "emission_peak_if_radiative_eV": 3.25, "emission_width_at_300_K_eV": 0.61}}, "structure": {"cell": {"a": 8.375}, "sites": [["Zn", "8c", 0.2565, 0.2565, 0.2565], ["Ti", "12d", 0.125, 0.3628, 0.8872], ["O", "8c", 0.3916, 0.3916, 0.3916], ["O", "24e", 0.1071, 0.1397, 0.3911]], "relaxed_in": "r²SCAN", "starting_structure": "a calculated one from the Open Quantum Materials Database"}, "ground_state": {"method": "r²SCAN", "program": "our DFT code", "energy_above_hull_meV_per_atom": 0, "magnetic_order": "none"}, "notes_on_the_results": {"notes": ["Aligned by the mean electrostatic potential, HSE06's valence-band top lies 0.75 eV below r²SCAN's, and its conduction-band bottom 0.56 eV above r²SCAN's, whose gap is 3.11 eV with the supercell's settings. Unless it is said below, a deep level stays put while those edges move, so its depth changes by that edge's shift.", "The formation energies and levels are from single points in our DFT code with r²SCAN, at the same k-point, on the structures that VASP relaxed: the perfect cell's and the defect's at a charge of +1, and also as the trapped electron distorts it. The elements' energies are our DFT code's too, as the chemical potentials are. The structures, the spins, the orbitals that decide which states count and the relaxation that follows a capture are VASP's. So are r²SCAN's own gap and band edges above, and the energy by which the perfect crystal traps a carrier, which therefore compares only roughly with the energies here.", "At the level (+1/0) the electron is localised on a single Ti (one with 6 O neighbours). Its energy is taken from the orbital that it fills, in the distorted cell with that orbital empty, since r²SCAN would spread it out, and moves with the conduction-band bottom from r²SCAN to HSE06. It isn't known whether the defect can turn negative, since no starting structure put a second electron into the first one's distortion.", "At a charge of +1, it has 4 O at 1.81 Å, where Zn had 4 O at 1.95 Å. At a charge of 0 the defect has the localised electron. 71% of its orbital is on one Ti, with 10% on another Ti nearby. The first Ti's 6 bonds to O, of 1.86 to 2.06 Å, lengthen by between 0.02 and 0.08 Å.", "At a charge of 0 the defect can capture a hole from the valence-band top, which frees 4.03 eV. The atoms then move, by 1.3 amu^½ Å in mass-weighted distance, and give 0.78 eV to phonons, so the emission peaks at 3.25 eV. Of that relaxation, 0.27 eV is the correction for the cell's size, mostly for the ions' polarisation beyond it. The motion and its forces are only those within the cell. By the forces that set off that motion, the phonons' mean energy is 77 meV, and so the Huang–Rhys factor is 10. That makes the band 0.58 eV wide at half its height in the cold, and 0.61 eV at 300 K. The two states' parabolas cross 3.4 eV up, which is the classical barrier to capture without light. Any error in HSE06's gap passes into these energies. Stiff modes rule the phonons' mean energy, so the Huang–Rhys factor is a lower bound. The hole is taken from its band's edge, though by this method it first traps itself in this crystal, by 0.45 eV, which would lower the zero-phonon line by as much. In our tests in GaN, this method's emission peaks were 0.15 to 0.9 eV too low.", "At a charge of −1 the extra electrons spread widely from each of the search's usual starting structures that settled in PBEsol, whose conduction band lies too low. So four distorted starting structures were relaxed again at a k-point where that band lies 0.22 eV higher. None gave a settled structure with those electrons localised in the gap. A DX centre isn't ruled out.", "O₂ is taken as no richer than at 1000 K and 1 bar, and all else is at 0 K. With the Fermi level less than 3.12 eV above the valence-band top its energy is below zero, so it would form until it had pushed the Fermi level back.", "The remaining notes are on the crystal's structure and ground state.", "Learned potentials relaxed some other structures of this formula and put them higher, and DFT didn't calculate them, so one may still be lower."]}, "run_times": {"this_property": ["Our DFT code, r²SCAN single point, 4 runs: from 46 s (52 atoms, 3×3×3 k-mesh) to 2.5 min (104 atoms, 1 k-point) on 4 vCPUs (Intel Xeon), summing to 4.9 min.", "Our DFT code, HSE06 single point with band energies (52 atoms, 3×3×3 k-mesh, bands at 1 k-point): 3.3 min on 32 vCPUs (AMD EPYC).", "Our DFT code, r²SCAN single point with band energies (52 atoms, 32 k-points, bands at 4 k-points): 13 s on 16 vCPUs (AMD EPYC).", "Our DFT code, r²SCAN single point with band energies (52 atoms, 32 k-points, bands at 12 k-points): 43 s on 4 vCPUs (Intel Xeon).", "Our DFT code, r²SCAN DFPT Γ-point phonons, permittivity and Born charges with their ground state (52 atoms, 3×3×3 k-mesh, further k-points of its own for the field's response): 6.8 min on 4 vCPUs (AMD EPYC 9R45).", "pydefect, finite-size charge corrections, 17 runs: 2 to 4 s each on 4 vCPUs (AMD EPYC), summing to 50 s.", "Its runs, timed or not, include those on the perfect crystal, and any on an element, but not those behind its hull of competing phases."]}}